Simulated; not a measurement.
{"series": "Capture at the (+1/0) level of v_Ga in crystalline InGaZnO₄, with Ga and Zn ordered in rows, alone and with a neighbouring defect", "what_changes": "the neighbour", "about": "These values are gathered from the members' own records, and the series may have further members that aren't given here. A pair of members is compared in the methods that have both. The methods disagree on it if two put it in opposite orders, each by more than any stated margin, and it's otherwise too close to tell if one is within that margin. Signs are counted likewise. A percentage is null where the mean size is within the margin. Agreement between methods doesn't show that they're right.", "quantities": [{"quantity": "the level above the valence band, in eV", "methods_and_checks": ["DFT, in supercells of 120 to 224 sites, with the screened hybrid HSE06, r²SCAN with 1/ε∞ of exact exchange (DD-r²SCAN), the middle-range hybrid HISS and plain r²SCAN. Each has its own band edges and its own curves, along the line between the two charges' minima. A small v is a vacancy. HSE06's levels passed their lab check, missing 55 measured ones, mostly in Si, Ge and GaN, by 0.13 eV on average (10% of the gap), while HISS's and r²SCAN's failed it. HSE06's differences within a host missed by 0.14 eV, nearly their own mean size, its only three in oxides were about 0.4 eV too shallow, and no gate oxide or silicon nitride was checked."], "members": [{"member": "v_Ga–v_O", "note": "It lies on site 1 of O's 4 kinds (2 Ga and 2 Zn at a mean 1.99 Å in the crystal). +1 is never the stable charge. Its own record has further notes.", "HSE06": 0.88, "DD-r²SCAN": 1.53, "HISS": 1.42}, {"member": "v_Ga–H_i", "note": "0 is never the stable charge. Its own record has further notes.", "HSE06": 1.43, "DD-r²SCAN": 2.0, "HISS": 1.95}, {"member": "Li_Zn–v_Ga", "note": "Its own record has further notes.", "HSE06": 0.88}, {"member": "Al_Zn–v_Ga", "note": "0 is never the stable charge. Its own record has further notes.", "HSE06": 1.64, "DD-r²SCAN": 2.21, "HISS": 2.18, "r²SCAN": 0.61}, {"member": "Si_Ga–v_Ga", "note": "0 is never the stable charge. Its own record has further notes.", "HSE06": 1.61, "DD-r²SCAN": 2.19, "HISS": 2.16, "r²SCAN": 0.59}, {"member": "W_In–v_Ga", "note": "It lies on site 2 of In's 2 kinds (6 O at a mean 2.19 Å in the crystal). Its own record has further notes."}]}, {"quantity": "the mean of the two charges' relaxation energies, in eV", "methods_and_checks": ["DFT, in supercells of 120 to 224 sites, with the screened hybrid HSE06, r²SCAN with 1/ε∞ of exact exchange (DD-r²SCAN), the middle-range hybrid HISS and plain r²SCAN. Each has its own band edges and its own curves, along the line between the two charges' minima. A small v is a vacancy. These missed their lab check: 20 in HSE06, mostly in GaN, were too large by 0.17 eV on average (53% of their mean), as an offset and not a factor, though changes within a host were good to 28%."], "members": [{"member": "v_Ga–v_O", "note": "It lies on site 1 of O's 4 kinds (2 Ga and 2 Zn at a mean 1.99 Å in the crystal). +1 is never the stable charge. Its own record has further notes.", "HSE06": 0.99, "DD-r²SCAN": 1.21, "HISS": 1.32, "r²SCAN": 0.39}, {"member": "v_Ga–H_i", "note": "0 is never the stable charge. Its own record has further notes. r²SCAN's rests on an extended curve.", "HSE06": 1.37, "DD-r²SCAN": 1.49, "HISS": 1.61, "r²SCAN": 0.93}, {"member": "Li_Zn–v_Ga", "note": "Its own record has further notes. In HSE06 Li_Zn–v_Ga(0) changes its electronic state on the way to the conduction band, probably as its remaining hole hops to the carrier's atom.", "HSE06": 0.95}, {"member": "Al_Zn–v_Ga", "note": "0 is never the stable charge. Its own record has further notes. r²SCAN's rests on an extended curve.", "HSE06": 1.46, "HISS": 1.62, "r²SCAN": 1.12}, {"member": "Si_Ga–v_Ga", "note": "0 is never the stable charge. Its own record has further notes.", "HSE06": 1.47, "DD-r²SCAN": 1.57, "HISS": 1.64, "r²SCAN": 1.05}, {"member": "W_In–v_Ga", "note": "It lies on site 2 of In's 2 kinds (6 O at a mean 2.19 Å in the crystal). Its own record has further notes.", "HSE06": 0.97, "DD-r²SCAN": 1.18, "HISS": 1.29, "r²SCAN": 0.47}]}, {"quantity": "the classical barrier to capturing an electron, in eV, where the level is in the gap and the curves give one under 2.5", "methods_and_checks": ["DFT, in supercells of 120 to 224 sites, with the screened hybrid HSE06, r²SCAN with 1/ε∞ of exact exchange (DD-r²SCAN), the middle-range hybrid HISS and plain r²SCAN. Each has its own band edges and its own curves, along the line between the two charges' minima. A small v is a vacancy. These missed their lab check: half of 16 in HSE06 were 0.12 to 2.3 eV where the measured activation energy is under 0.09, so a high one doesn't show that the real capture is slow."], "members": [{"member": "v_Ga–v_O", "note": "It lies on site 1 of O's 4 kinds (2 Ga and 2 Zn at a mean 1.99 Å in the crystal). +1 is never the stable charge. Its own record has further notes. HSE06's, DD-r²SCAN's and HISS's rest on an extended curve."}, {"member": "v_Ga–H_i", "note": "0 is never the stable charge. Its own record has further notes. r²SCAN's rests on an extended curve.", "HSE06": 0.0, "DD-r²SCAN": 0.04, "HISS": 0.03, "r²SCAN": 0.0}, {"member": "Li_Zn–v_Ga", "note": "Its own record has further notes. HSE06's rests on an extended curve. In HSE06 Li_Zn–v_Ga(0) changes its electronic state on the way to the conduction band, probably as its remaining hole hops to the carrier's atom."}, {"member": "Al_Zn–v_Ga", "note": "0 is never the stable charge. Its own record has further notes.", "HSE06": 0.0, "DD-r²SCAN": 0.01, "HISS": 0.01, "r²SCAN": 0.01}, {"member": "Si_Ga–v_Ga", "note": "0 is never the stable charge. Its own record has further notes.", "HSE06": 0.0, "DD-r²SCAN": 0.01, "HISS": 0.01, "r²SCAN": 0.0}, {"member": "W_In–v_Ga", "note": "It lies on site 2 of In's 2 kinds (6 O at a mean 2.19 Å in the crystal). Its own record has further notes."}]}, {"quantity": "the classical barrier to capturing a hole, in eV, where the level is in the gap and the curves give one under 2.5", "methods_and_checks": ["DFT, in supercells of 120 to 224 sites, with the screened hybrid HSE06, r²SCAN with 1/ε∞ of exact exchange (DD-r²SCAN), the middle-range hybrid HISS and plain r²SCAN. Each has its own band edges and its own curves, along the line between the two charges' minima. A small v is a vacancy. These missed their lab check: half of 16 in HSE06 were 0.12 to 2.3 eV where the measured activation energy is under 0.09, so a high one doesn't show that the real capture is slow."], "members": [{"member": "v_Ga–v_O", "note": "It lies on site 1 of O's 4 kinds (2 Ga and 2 Zn at a mean 1.99 Å in the crystal). +1 is never the stable charge. Its own record has further notes. DD-r²SCAN's and HISS's rest on an extended curve.", "HSE06": 0.0, "DD-r²SCAN": 0.08, "HISS": 0.01, "r²SCAN": 0.05}, {"member": "v_Ga–H_i", "note": "0 is never the stable charge. Its own record has further notes. HSE06's, HISS's and r²SCAN's rest on an extended curve.", "HSE06": 0.0, "HISS": 0.04, "r²SCAN": 0.02}, {"member": "Li_Zn–v_Ga", "note": "Its own record has further notes. HSE06's rests on an extended curve.", "HSE06": 0.0}, {"member": "Al_Zn–v_Ga", "note": "0 is never the stable charge. Its own record has further notes. HSE06's, DD-r²SCAN's, HISS's and r²SCAN's rest on an extended curve.", "HSE06": 0.01, "HISS": 0.07, "r²SCAN": 0.03}, {"member": "Si_Ga–v_Ga", "note": "0 is never the stable charge. Its own record has further notes. HSE06's, DD-r²SCAN's and HISS's rest on an extended curve.", "HSE06": 0.01, "HISS": 0.07, "r²SCAN": 0.02}, {"member": "W_In–v_Ga", "note": "It lies on site 2 of In's 2 kinds (6 O at a mean 2.19 Å in the crystal). Its own record has further notes. HSE06's, DD-r²SCAN's and HISS's rest on an extended curve.", "HSE06": 0.0, "HISS": 0.03, "r²SCAN": 0.02}]}]}